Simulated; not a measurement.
{"formula": "RbDyO2", "space_group": "R-3m", "property": "point defect", "of": {"defect": "F on O's site"}, "method": {"name": "HSE06 supercell at one k-point, with the atoms held where r²SCAN left them after a search in PBEsol, and corrected for its size", "program": "VASP 6.6.1, with our DFT code for the band gap and the permittivities, and pydefect 0.10.1 for the correction"}, "notes": ["Charges from +1 to −1 were calculated, in a supercell of 48 atoms whose images lie 9.7 Å apart. There, at one mean-value k-point, away from Γ, VASP relaxed nine defect structures with PBEsol, and then, with r²SCAN, the best at each charge that the defect held. A relaxation stops, often at its first step in the second functional, once it is predicted to gain under 4 meV more in the first or 8 meV in the second, and that gain is counted. One that runs out of steps may have up to 50 meV left. The size correction (after Kumagai and Oba) uses a static permittivity of 10.0 to 17.0 by axis.", "Only the nearest neighbours are listed, so longer bonds may be left out.", "The remaining notes are on the crystal's structure and ground state.", "Dy is calculated as trivalent, with its 4f electrons held in the core, so their moment and levels are left out. Its PAW file is pslibrary's, regenerated with an added f projector that was set by agreement with VASP.", "The gap in r²SCAN is usually too narrow, but the 4f levels that are left out, above all Pr's and Tb's, can really lie inside a wide gap, and make the real one narrower still."], "caution": "Some of these results are doubtful; see the notes after them.", "values": {"host_band_gap_eV": 5.08, "stable_charges": [1, 0], "transition_levels": [{"charges": "+1/0", "above_valence_band_eV": 5.04, "below_conduction_band_eV": 0.04, "kind": "shallow donor"}]}, "structure": {"cell": {"a": 3.478, "c": 19.527}, "sites": [["Rb", "3a", 0, 0, 0], ["Dy", "3b", 0, 0, 0.5], ["O", "6c", 0, 0, 0.2253]], "relaxed_in": "r²SCAN", "starting_structure": "a measured one from the Crystallography Open Database"}, "ground_state": {"method": "r²SCAN", "program": "our DFT code", "energy_above_hull_meV_per_atom": 0, "magnetic_order_without_4f_moments": "none"}, "notes_on_the_results": {"notes": ["VASP then ran HSE06 on two of the defect's structures and on the perfect cell, with the atoms held. Those are the states that were stable in r²SCAN or might become so, and the hybrid hasn't tested any other charge. The valence-band top is the perfect cell's highest level, moved by r²SCAN's step from its k-point to the true top, and the gap of 5.1 eV is HSE06's by our DFT code. The 4f electrons of Dy are held in the core, so any band edge, level or trapping that they would bring is left out.", "As the Fermi level rises through the gap, the defect's charge goes from +1 to 0. (+1/0) is shallow: no deeper state of its electron was found, and a hydrogen-like model with a calculated band mass of 0.57 free-electron masses binds it by roughly 0.038 eV. No negative state was found to be stable in the gap.", "Counting from the valence-band top, the study from r²SCAN's energies, in the same gap, has (+1/0) shallow, about 0.038 eV from the conduction-band bottom by a hydrogen-like model.", "At a charge of +1, it has 3 Dy at 2.47 Å and 3 Rb at 2.91 Å, where O had 3 Dy at 2.31 Å and 3 Rb at 2.91 Å.", "In HSE06 some of the charge is in a band at a charge of 0, so that state is left out.", "At a charge of −1 the extra electrons spread widely from each of the search's usual starting structures that settled in PBEsol, whose conduction band lies too low. So three distorted starting structures were relaxed again at a k-point where that band lies 0.30 eV higher. None gave a settled structure with those electrons localised in the gap. A DX centre isn't ruled out.", "These further numbers aren't settled. A state at a charge of 0 isn't counted, since some of the charge is in a band. If it is counted, then by HSE06's own states, at +1 and 0, (+1/0) lies 0.02 eV inside the conduction band. The energy of so spread an electron depends on the cell. At its one k-point, the perfect crystal's lowest empty level lies 0.35 eV above the conduction-band bottom, and the electron gains up to 0.16 eV by exchange with itself.", "A shallow level's depth isn't the hybrid's own, since the model takes its mass and permittivity from the study in r²SCAN. HSE06 often makes so wide a gap too narrow, by a few tenths of an eV or, in the widest, by over 2 eV, so levels may lie further from one edge or both than is given, and one just inside the true gap may be missed.", "Another form of this crystal is 2 meV per atom lower, so this one may be unstable to a distortion that this supercell can't hold."], "on_the_method": {"known_error": "Twenty donors' levels were 0.13 eV from measured ones on average, but the eight deeper than 0.1 eV were 0.3 off and the worst 1.2."}}, "run_times": {"this_property": ["Our DFT code, r²SCAN single point (4 atoms, 196 k-points): 5 s on 4 vCPUs (AMD EPYC).", "Our DFT code, HSE06 single point with band energies (4 atoms, 81 k-points, bands at 2 k-points): 19 s on 16 vCPUs (AMD EPYC).", "Our DFT code, r²SCAN single point with band energies (4 atoms, 432 k-points, bands at 4 k-points): 7 s on 4 vCPUs (AMD EPYC).", "Our DFT code, r²SCAN DFPT Γ-point phonons, permittivity and Born charges with their ground state (4 atoms, 196 k-points, 256-point k-mesh for the field's response in a reduced basis, 672-point k-mesh for the sum of the electric susceptibility): 99 s on 4 vCPUs (Intel Xeon 6975P-C).", "pydefect, finite-size charge corrections, 10 runs: 2 to 3 s each on 4 vCPUs, summing to 26 s.", "Its runs, timed or not, include those on the perfect crystal, and the semilocal search for the defect's structures."]}}